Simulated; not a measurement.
{"formula": "GeAs4S8", "space_group": "F-43m", "property": "infrared spectrum", "method": {"name": "r²SCAN, from the harmonic vibrations at Γ and the Born charges", "program": "dft", "known_error": "In our tests of r²SCAN on 200 measured infrared and Raman lines of 41 crystals, half of the frequencies were within 1.6% and nine in ten within 7%, soft ones worst, but no intensity was compared with a measurement."}, "notes": ["By symmetry, the optical modes are 3A1 + 3E, seen in Raman spectra alone; 6T2, seen in both Raman and infrared spectra; and 3T1, seen in neither.", "Only a few kinds of bond are examined in naming a mode's motion, so it may also stretch others.", "The lines are at their harmonic, transverse frequencies. Stability away from Γ wasn't calculated. Intensities are areas, averaged over directions and for a mole of the formula as it's written. A relative one has the largest as 100, and is null where symmetry forbids the line. Only the main shares of the kinetic energy are given."], "caution": "Some of these results are doubtful; see the notes after them.", "structure": {"cell": {"a": 10.576}, "sites": [["Ge", "4a", 0, 0, 0], ["As", "16e", 0.3857, 0.3857, 0.3857], ["S", "16e", 0.1213, 0.1213, 0.1213], ["S", "16e", 0.615, 0.615, 0.615]], "relaxed_in": "r²SCAN", "starting_structure": "a calculated one from the Open Quantum Materials Database"}, "values": {"infrared_active_lines": 6, "strongest_line_cm-1": 364, "its_intensity_km_per_mol": 2290, "total_intensity_km_per_mol": 8201, "highest_polar_longitudinal_frequency_cm-1": 388, "lines": [{"frequency_cm-1": 45, "symmetry": "T1", "relative_intensity": null, "raman_active": false, "kinetic_energy": "As 92%"}, {"frequency_cm-1": 72, "symmetry": "E", "relative_intensity": null, "raman_active": true, "kinetic_energy": "As 93%"}, {"frequency_cm-1": 91, "symmetry": "T2", "relative_intensity": 92, "raman_active": true, "kinetic_energy": "As 49%, Ge 29%, S 22%"}, {"frequency_cm-1": 107, "symmetry": "T1", "relative_intensity": null, "raman_active": false, "kinetic_energy": "S 98%"}, {"frequency_cm-1": 154, "symmetry": "T2", "relative_intensity": 27, "raman_active": true, "kinetic_energy": "S 64%, As 36%"}, {"frequency_cm-1": 164, "symmetry": "E", "relative_intensity": null, "raman_active": true, "kinetic_energy": "S 93%"}, {"frequency_cm-1": 199, "symmetry": "T2", "relative_intensity": 65, "raman_active": true, "kinetic_energy": "S 46%, Ge 31%, As 23%"}, {"frequency_cm-1": 215, "symmetry": "T1", "relative_intensity": null, "raman_active": false, "kinetic_energy": "S 95%"}, {"frequency_cm-1": 223, "symmetry": "A1", "relative_intensity": null, "raman_active": true, "kinetic_energy": "As 88%"}, {"frequency_cm-1": 235, "symmetry": "E", "relative_intensity": null, "raman_active": true, "kinetic_energy": "S 100%"}, {"frequency_cm-1": 260, "symmetry": "T2", "relative_intensity": 57, "raman_active": true, "kinetic_energy": "S 89%"}, {"frequency_cm-1": 313, "symmetry": "A1", "relative_intensity": null, "raman_active": true, "kinetic_energy": "S 88%"}, {"frequency_cm-1": 315, "symmetry": "T2", "relative_intensity": 16, "raman_active": true, "kinetic_energy": "S 66%, As 34%"}, {"frequency_cm-1": 364, "symmetry": "T2", "relative_intensity": 100, "raman_active": true, "kinetic_energy": "S 73%, Ge 27%", "motion": "stretches Ge–S"}, {"frequency_cm-1": 370, "symmetry": "A1", "relative_intensity": null, "raman_active": true, "kinetic_energy": "S 100%", "motion": "stretches Ge–S"}]}, "ground_state": {"method": "r²SCAN", "program": "dft", "energy_above_hull_meV_per_atom": 93, "magnetic_order": "none"}, "notes_on_the_results": {"notes": ["The second strongest line, at 91 cm⁻¹, is 92% as strong as the strongest, so a small error could make them change places.", "The Born charges, as means over directions and each element's atoms, are 2.77 for Ge, 4.15 for As and −2.42 for S. A line's dipole needn't follow from the mean Born charges, since their principal values run from 2.96 to 6.54 for As and from −3.69 to −0.93 for S. A flat surface's strongest phonon polariton, at which the permittivity is −1, lies at 385 cm⁻¹.", "In this method a strain lowers the structure's energy, so it is mechanically unstable, and these values are for it undistorted.", "The remaining notes are on the crystal's structure and ground state.", "In our tests on crystals of molecules, so narrow a gap in r²SCAN was typically 25 to 40% narrower than HSE06's, which may itself be too narrow."]}, "run_times": {"this_property": ["r²SCAN DFPT Γ-point phonons, permittivity and Born charges with their ground state (13 atoms, 4×4×4 k-mesh, further k-points of its own for the field's response): 39 s on 16 vCPUs (AMD EPYC)."]}}